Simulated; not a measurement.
{"material": "Pm-3m SmRh(100) on Pm-3n Nb₃Pt(100)", "family": "joints between two conductors", "design": {"substrate": "Nb3Pt", "film": "SmRh", "fit": 1}, "method": "One abrupt interface between two stoichiometric slabs in vacuum, at 0 K, with the film strained to the substrate. Indices are on the axes of each space group's standard setting. Each crystal was relaxed beforehand in r²SCAN+rVV10 in VASP. The learned potential PET-MAD ranked its faces and endings, and with D3 chose the arrangement, and but for magnetic metals and some other magnets set the film's thinning and inner displacements and each slab's far face, which DFT holds as they are. r²SCAN+rVV10 in our DFT code (PAW, 480 eV, dipole correction) relaxed up to 6 Å on each side of the interface, and the same atoms of each slab alone, for up to three pairs of endings. The values are those of the pair with the highest work of separation less the cost of its two cuts, which is the potential's less what the bare slabs gain in DFT.", "check_against_measurements": {"summary": "The works were compared with published values for 30 pairs. The 6 pairs of solid elements, whose values rest on estimated surface energies, were 0.27 J/m² off (root mean square), but the 24 of a metal on a carbide, nitride or boride, mostly measured as liquid drops and then raised by 28% (the median by which the solid metals' calculated surface energies exceed their liquids' measured surface tensions), were 1.3 J/m² too high on average, and their differences hardly beat predicting none (1.15 against 1.26 J/m²). The work functions of 41 faces, nearly all of elements, were 0.31 eV off, and 0.11 eV too low on average. Works between other compounds, and the distance, are unchecked. About a fifth of the library was added after this comparison: most of its magnets, ordered alloys and semimetals, every crystal of over 24 atoms, and those with Pr, Nd or a noble gas.", "properties": {"work of separation": {"bar": "missed, with an error in a change of 1.18 J/m², against a bar of 0.45 and 1.44 for predicting no change", "least_change_taken_as_resolved": "1.45 J/m²"}, "contact potential": {"bar": "missed, with an error in a change of 0.41 eV, against a bar of 0.30 and 0.82 for predicting no change", "least_change_taken_as_resolved": "0.45 eV"}}}, "known_limit": "Where our DFT code holds a lanthanide's 4f shell in the core, it uses pslibrary's PAW files with an added f projector. That projector was set by agreement with VASP, so a repeat in VASP isn't wholly independent.", "warnings": ["The 4f electrons of Sm are held in the core, as for a trivalent atom, by pslibrary's PAW files with an added f projector that was set by agreement with VASP.", "Nothing tests how far the two crystals would react in time, or whether this interface could be grown. Other faces, endings or oxygen contents can give very different values."], "caution": "Some of these results are doubtful; see the notes after them.", "substrate": {"formula": "Nb3Pt", "space_group": "Pm-3n", "lattice_lengths_A": [5.159, 5.159, 5.159], "face": "(100)", "cells_in_the_ending": 1, "outer_planes_before_relaxing": "Nb₂Pt, Nb at 1.3 Å, Nb₂Pt at 2.6 Å", "on_the_relaxed_bare_face": "each element's outermost atom lies at a depth of 0.0 Å for Nb and 0.1 Å for Pt", "bare_work_function_eV": 4.45}, "film": {"formula": "SmRh", "space_group": "Pm-3m", "lattice_lengths_A": [3.468, 3.468, 3.468], "face": "(100)", "cells_in_the_ending": 1, "outer_planes_before_relaxing": "Rh, Sm at 1.7 Å", "on_the_relaxed_bare_face": "each element's outermost atom lies at a depth of 0.0 Å for Rh and 1.2 Å for Sm", "note": "The lattice lengths are the unstrained crystal's, and the bare levels the strained film's.", "bare_work_function_eV": 4.19}, "fit": "9 cells of SmRh(100) on 4 of Nb₃Pt(100), with [001] along [010], in 106.5 Å² and 152 atoms; the film is strained by −0.8% and −0.8% in the plane and +0.8% along its normal", "values": {"work_of_separation_J_per_m2": 4.51, "shortest_distance_across_A": 2.41, "contact_potential_eV": -0.26}, "standard_errors": {"work_of_separation_J_per_m2": 0.08, "contact_potential_eV": 0.29, "shortest_distance_across_A": 0.03}, "definitions": {"work_of_separation_J_per_m2": "The energy to part the interface into two relaxed slabs, with the film still strained.", "shortest_distance_across_A": "The shortest distance between an atom of the substrate and one of the film.", "contact_potential_eV": "The film's work function less the substrate's, on the bare faces that join.", "standard_errors": "Rough allowances for tied endings, a field in a slab, charge in r²SCAN's bands or a semimetal's gap on the k-mesh. They aren't statistical, and leave out the method's own error."}, "search": ["the learned potential PET-MAD, with D3's dispersion, relaxed 32 placings of 4 pairs of endings, and has a work of separation of 4.54 J/m² for this one", "Nb₃Pt ends, before relaxing and in one cell of its face, in Nb₂Pt, Nb at 1.3 Å, Nb₂Pt at 2.6 Å", "SmRh ends, before relaxing and in one cell of its face, in Rh, Sm at 1.7 Å", "the potential has no spin, and was given Y in place of Sm"], "other_endings": ["in the same DFT with Nb₃Pt ending in Nb, Nb₂Pt at 1.3 Å, Nb at 2.6 Å, which ranks 0.23 J/m² behind: contact potential +0.33 eV and work of separation 4.35 J/m², with a bare work function of 3.86 eV for Nb₃Pt and Rh–Nb nearest across (its joined cell's furthest atom, of Rh, moved 0.92 Å)", "another pair of endings ties with the first, in this ranking or in the potential's alone, so its values could have come first"], "bonding": "shortest distance across 2.41 Å (Rh–Nb, the film's atom first); contacts within 1.17 times their covalent radii and 0.7 Å of both atoms' shortest: Rh–Nb 21.6 per nm² at 2.41–2.99 Å, Rh–Pt 9.4 per nm² at 2.53–3.01 Å, Sm–Pt 0.9 per nm² at 3.21 Å, Sm–Nb 0.9 per nm² at 3.40 Å", "structure": {"cell_A": [[10.318, 0.0, 0.0], [0.0, 10.318, 0.0], [0.0, 0.0, 38.4]], "symbols": "Nb Nb Nb Pt Nb Nb Nb Pt Nb Nb Nb Pt Nb Nb Nb Pt Nb Nb Nb Pt Nb Nb Nb Pt Nb Nb Nb Pt Nb Nb Nb Pt Nb Nb Nb Pt Nb Nb Nb Pt Nb Nb Nb Pt Nb Nb Nb Pt Nb Nb Nb Pt Nb Nb Nb Pt Nb Nb Nb Pt Nb Nb Nb Pt Nb Nb Nb Pt Nb Nb Nb Pt Nb Nb Nb Pt Nb Nb Nb Pt Sm Rh Sm Rh Sm Rh Sm Rh Sm Rh Sm Rh Sm Rh Sm Rh Sm Rh Sm Rh Sm Rh Sm Rh Sm Rh Sm Rh Sm Rh Sm Rh Sm Rh Sm Rh Sm Rh Sm Rh Sm Rh Sm Rh Sm Rh Sm Rh Sm Rh Sm Rh Sm Rh Sm Rh Sm Rh Sm Rh Sm Rh Sm Rh Sm Rh Sm Rh Sm Rh Sm Rh", "substrate_atoms": 80, "positions_from_the_learned_potential_A": [[10.3, 2.56, 6.8], [2.57, 1.31, 8.01], [2.58, 3.85, 8.0], [10.31, 10.31, 7.9], [0.0, 2.57, 9.23], [1.29, 10.31, 10.47], [3.87, 10.32, 10.47], [2.58, 2.58, 10.52], [0.0, 2.58, 11.82], [2.58, 1.29, 13.07], [2.58, 3.87, 13.07], [0.0, 0.0, 13.07], [0.01, 2.57, 14.4], [1.33, 0.0, 15.59], [3.91, 10.3, 15.69], [2.63, 2.61, 15.63], [10.32, 2.63, 17.01], [2.5, 1.26, 18.02], [2.45, 3.87, 18.3], [0.06, 10.26, 18.15], [10.3, 7.72, 6.8], [2.57, 6.47, 8.01], [2.58, 9.01, 8.0], [10.31, 5.15, 7.9], [0.0, 7.73, 9.23], [1.29, 5.15, 10.47], [3.87, 5.16, 10.47], [2.58, 7.74, 10.52], [0.0, 7.74, 11.82], [2.58, 6.45, 13.07], [2.58, 9.03, 13.07], [0.0, 5.16, 13.07], [0.02, 7.75, 14.35], [1.3, 5.12, 15.61], [3.86, 5.15, 15.68], [2.61, 7.69, 15.64], [0.0, 7.75, 16.89], [2.44, 6.42, 18.28], [2.51, 8.98, 18.09], [10.18, 5.28, 17.89], [5.15, 2.56, 6.8], [7.73, 1.31, 8.01], [7.74, 3.85, 8.0], [5.15, 10.31, 7.9], [5.16, 2.57, 9.23], [6.45, 10.31, 10.47], [9.03, 10.32, 10.47], [7.74, 2.58, 10.52], [5.16, 2.58, 11.82], [7.74, 1.29, 13.07], [7.74, 3.87, 13.07], [5.16, 0.0, 13.07], [5.16, 2.56, 14.48], [6.46, 0.02, 15.71], [9.05, 0.02, 15.58], [7.72, 2.6, 15.61], [5.18, 2.56, 17.25], [8.0, 1.29, 18.11], [7.79, 3.89, 18.13], [5.21, 10.31, 18.31], [5.15, 7.72, 6.8], [7.73, 6.47, 8.01], [7.74, 9.01, 8.0], [5.15, 5.15, 7.9], [5.16, 7.73, 9.23], [6.45, 5.15, 10.47], [9.03, 5.16, 10.47], [7.74, 7.74, 10.52], [5.16, 7.74, 11.82], [7.74, 6.45, 13.07], [7.74, 9.03, 13.07], [5.16, 5.16, 13.07], [5.15, 7.76, 14.47], [6.43, 5.16, 15.64], [9.0, 5.15, 15.49], [7.73, 7.72, 15.58], [5.18, 7.74, 17.22], [7.77, 6.45, 18.16], [7.91, 9.04, 18.03], [5.12, 5.16, 18.09], [1.94, 10.27, 31.6], [3.65, 8.54, 30.07], [1.94, 10.27, 28.28], [3.66, 8.54, 26.64], [1.94, 10.26, 24.89], [3.63, 8.65, 23.23], [1.89, 10.3, 21.18], [3.99, 8.09, 19.85], [5.38, 10.27, 31.6], [7.09, 8.54, 30.07], [5.38, 10.27, 28.28], [7.1, 8.54, 26.64], [5.38, 10.26, 24.89], [7.15, 8.61, 23.17], [5.35, 10.28, 21.39], [6.72, 8.18, 19.98], [8.82, 10.27, 31.6], [0.21, 8.54, 30.07], [8.82, 10.27, 28.28], [0.22, 8.54, 26.64], [8.81, 10.26, 24.89], [0.16, 8.64, 23.15], [8.82, 10.2, 21.18], [0.12, 7.8, 19.41], [1.94, 6.83, 31.6], [3.65, 5.1, 30.07], [1.94, 6.83, 28.28], [3.66, 5.1, 26.64], [1.94, 6.82, 24.89], [3.59, 5.13, 23.38], [1.93, 6.97, 21.61], [3.69, 5.12, 20.31], [5.38, 6.83, 31.6], [7.09, 5.1, 30.07], [5.38, 6.83, 28.28], [7.1, 5.1, 26.64], [5.38, 6.82, 24.89], [7.17, 5.09, 23.3], [5.35, 6.82, 21.84], [6.76, 5.12, 20.23], [8.82, 6.83, 31.6], [0.21, 5.1, 30.07], [8.82, 6.83, 28.28], [0.22, 5.1, 26.64], [8.81, 6.82, 24.89], [0.2, 5.1, 23.28], [8.82, 6.75, 21.47], [0.63, 5.04, 20.25], [1.94, 3.39, 31.6], [3.65, 1.66, 30.07], [1.94, 3.39, 28.28], [3.66, 1.66, 26.64], [1.94, 3.38, 24.89], [3.64, 1.54, 23.24], [1.96, 3.32, 21.74], [3.83, 2.09, 19.92], [5.38, 3.39, 31.6], [7.09, 1.66, 30.07], [5.38, 3.39, 28.28], [7.1, 1.66, 26.64], [5.38, 3.38, 24.89], [7.15, 1.59, 23.16], [5.34, 3.4, 21.84], [6.56, 2.14, 19.86], [8.82, 3.39, 31.6], [0.21, 1.66, 30.07], [8.82, 3.39, 28.28], [0.22, 1.66, 26.64], [8.81, 3.38, 24.89], [0.16, 1.54, 23.12], [8.83, 3.33, 21.39], [0.51, 2.21, 19.59]], "relaxed_positions_A": [[10.3, 2.56, 6.8], [2.57, 1.31, 8.01], [2.58, 3.85, 8.0], [10.31, 10.31, 7.9], [0.0, 2.57, 9.23], [1.29, 10.31, 10.47], [3.87, 10.32, 10.47], [2.58, 2.58, 10.52], [0.0, 2.58, 11.82], [2.58, 1.29, 13.07], [2.58, 3.87, 13.07], [0.0, 0.0, 13.07], [0.0, 2.58, 14.4], [1.3, 0.01, 15.63], [3.88, 10.34, 15.64], [2.6, 2.6, 15.65], [10.3, 2.66, 17.02], [2.45, 1.24, 18.06], [2.46, 3.87, 18.28], [0.07, 10.22, 18.18], [10.3, 7.72, 6.8], [2.57, 6.47, 8.01], [2.58, 9.01, 8.0], [10.31, 5.15, 7.9], [0.0, 7.73, 9.23], [1.29, 5.15, 10.47], [3.87, 5.16, 10.47], [2.58, 7.74, 10.52], [0.0, 7.74, 11.82], [2.58, 6.45, 13.07], [2.58, 9.03, 13.07], [0.0, 5.16, 13.07], [0.03, 7.75, 14.37], [1.29, 5.14, 15.63], [3.84, 5.15, 15.66], [2.55, 7.74, 15.73], [-0.13, 7.79, 16.96], [2.43, 6.39, 18.28], [2.61, 8.96, 18.22], [10.12, 5.31, 17.93], [5.15, 2.56, 6.8], [7.73, 1.31, 8.01], [7.74, 3.85, 8.0], [5.15, 10.31, 7.9], [5.16, 2.57, 9.23], [6.45, 10.31, 10.47], [9.03, 10.32, 10.47], [7.74, 2.58, 10.52], [5.16, 2.58, 11.82], [7.74, 1.29, 13.07], [7.74, 3.87, 13.07], [5.16, 0.0, 13.07], [5.15, 2.59, 14.5], [6.44, 0.04, 15.64], [9.01, 0.0, 15.62], [7.71, 2.59, 15.64], [5.18, 2.55, 17.24], [8.09, 1.32, 18.11], [7.75, 3.91, 18.18], [5.16, 10.3, 18.17], [5.15, 7.72, 6.8], [7.73, 6.47, 8.01], [7.74, 9.01, 8.0], [5.15, 5.15, 7.9], [5.16, 7.73, 9.23], [6.45, 5.15, 10.47], [9.03, 5.16, 10.47], [7.74, 7.74, 10.52], [5.16, 7.74, 11.82], [7.74, 6.45, 13.07], [7.74, 9.03, 13.07], [5.16, 5.16, 13.07], [5.11, 7.74, 14.4], [6.41, 5.16, 15.62], [8.98, 5.15, 15.53], [7.71, 7.74, 15.6], [5.2, 7.77, 17.01], [7.66, 6.48, 18.21], [7.73, 9.08, 18.14], [5.12, 5.24, 18.09], [1.96, 10.25, 31.79], [3.67, 8.52, 30.26], [1.96, 10.25, 28.47], [3.68, 8.52, 26.83], [1.96, 10.24, 25.08], [3.63, 8.67, 23.39], [1.81, 10.35, 21.27], [4.48, 7.73, 19.46], [5.4, 10.25, 31.79], [7.11, 8.52, 30.26], [5.4, 10.25, 28.47], [7.11, 8.52, 26.83], [5.4, 10.24, 25.08], [7.2, 8.62, 23.31], [5.29, 10.17, 21.37], [7.05, 8.16, 20.31], [8.84, 10.25, 31.79], [0.23, 8.52, 30.26], [8.84, 10.25, 28.47], [0.24, 8.52, 26.83], [8.83, 10.24, 25.08], [0.22, 8.63, 23.29], [8.83, 10.21, 21.3], [0.26, 7.82, 19.45], [1.96, 6.81, 31.79], [3.67, 5.08, 30.26], [1.96, 6.81, 28.47], [3.68, 5.08, 26.83], [1.96, 6.8, 25.08], [3.6, 5.1, 23.49], [2.08, 7.04, 21.6], [3.74, 5.06, 20.35], [5.4, 6.81, 31.79], [7.11, 5.08, 30.26], [5.4, 6.81, 28.47], [7.11, 5.08, 26.83], [5.4, 6.8, 25.08], [7.24, 5.04, 23.4], [5.39, 6.8, 21.98], [6.76, 5.09, 20.3], [8.84, 6.81, 31.79], [0.23, 5.08, 30.26], [8.84, 6.81, 28.47], [0.24, 5.08, 26.83], [8.83, 6.8, 25.08], [0.27, 5.09, 23.42], [8.98, 6.69, 21.6], [0.72, 5.06, 20.27], [1.96, 3.37, 31.79], [3.67, 1.64, 30.26], [1.96, 3.37, 28.47], [3.68, 1.64, 26.83], [1.96, 3.36, 25.08], [3.64, 1.5, 23.33], [1.98, 3.31, 21.81], [3.87, 2.09, 19.87], [5.4, 3.37, 31.79], [7.11, 1.64, 30.26], [5.4, 3.37, 28.47], [7.11, 1.64, 26.83], [5.4, 3.36, 25.08], [7.17, 1.52, 23.26], [5.38, 3.31, 21.91], [6.58, 2.04, 19.84], [8.84, 3.37, 31.79], [0.23, 1.64, 30.26], [8.84, 3.37, 28.47], [0.24, 1.64, 26.83], [8.83, 3.36, 25.08], [0.18, 1.53, 23.27], [8.86, 3.29, 21.46], [0.46, 2.28, 19.56]], "largest_force_eV_per_A": 0.238}, "notes_on_the_results": {"warnings": ["Relaxation hadn't settled in the joined cell (0.24 eV/Å)."]}, "run_times": ["structure search with the learned potential PET-MAD and D3 (152 atoms): 195 s on 16 vCPUs (AMD EPYC).", "r²SCAN+rVV10 relaxation of a slab in our DFT code, 3 runs (152 atoms): 3,926 to 4,956 s each on 16 vCPUs (Intel Xeon).", "r²SCAN+rVV10 single point of a slab in our DFT code (152 atoms): 1,668 s on 60 vCPUs (AMD EPYC).", "r²SCAN+rVV10 relaxation of a slab in our DFT code, 4 runs (72 to 152 atoms): 57 to 985 s each on 16 vCPUs (Intel Xeon).", "r²SCAN+rVV10 single point of a slab in our DFT code, 3 runs (72 to 80 atoms): 62 to 187 s each on 16 vCPUs (Intel Xeon).", "r²SCAN+rVV10 single point of a slab in our DFT code (152 atoms): 420 s on 60 vCPUs (AMD EPYC)."]}